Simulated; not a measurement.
{"formula": "C16H18O8Zn", "space_group": "C2", "property": "band gap", "method": {"name": "HSE06, without phonons or spin–orbit coupling, but for the values that name the coupling", "program": "dft", "known_error": "In our tests on crystals of molecules or rare-gas atoms, HSE06's gap was 2 to 4.6 eV narrower than our G₀W₀'s and 3.8 narrower than one measured band gap, though 0.3 above one edge of absorption."}, "notes": ["HSE06's band edges were sought on its k-mesh, at points where the ground state's bands lie at or near their edges, and where its own levels pointed to a narrower gap. So a place that symmetry doesn't fix is usually taken from those bands, and is only rough.", "Coordinates of k are in the reciprocal axes of the conventional cell."], "values": {"band_gap_eV": 4.87, "gap_type": "indirect", "valence_top_at": "near k = (0, 0.57, 0)", "conduction_bottom_at": "zone-boundary point k = (1, 0, −0.5)", "least_direct_gap_eV": 4.95, "least_direct_gap_at": "near k = (0, 0.57, 0)", "band_gap_with_spin_orbit_eV": 4.87}, "structure": {"cell": {"a": 11.495, "b": 5.111, "c": 13.115, "beta": 100.44}, "sites": [["Zn", "2a", 0, 0.0279, 0], ["H", "4c", -0.0065, 0.4412, 0.6333], ["H", "4c", 0.0339, 0.4456, 0.8952], ["H", "4c", 0.0717, 0.0147, 0.3295], ["H", "4c", 0.0992, 0.7707, 0.7485], ["H", "4c", 0.1026, 0.1395, 0.5341], ["H", "4c", 0.1624, 0.3246, 0.9351], ["H", "4c", 0.1804, 0.6789, 0.4474], ["H", "4c", 0.2049, 0.1224, 0.7771], ["H", "4c", 0.2318, 0.911, 0.8857], ["C", "4c", 0.0887, 0.4567, 0.6396], ["C", "4c", 0.1464, 0.723, 0.1108], ["C", "4c", 0.1487, 0.6464, 0.7051], ["C", "4c", 0.1492, 0.2882, 0.5845], ["C", "4c", 0.1671, -0.0026, 0.3397], ["C", "4c", 0.2282, 0.8097, 0.4046], ["C", "4c", 0.2257, 0.5192, 0.1697], ["C", "4c", 0.2287, 0.1677, 0.2852], ["O", "4c", 0.0372, 0.7363, 0.114], ["O", "4c", 0.0767, 0.284, 0.9195], ["O", "4c", 0.1618, 0.3479, 0.2238], ["O", "4c", 0.1927, 0.8815, 0.0563]], "relaxed_in": "r²SCAN+rVV10", "starting_structure": "a measured one from the Crystallography Open Database"}, "ground_state": {"method": "r²SCAN+rVV10", "program": "dft", "energy_above_hull_meV_per_atom": 170, "band_gap_eV": 4.05, "magnetic_order": "none"}, "notes_on_the_results": {"notes": ["Spin–orbit coupling doesn't change the gap in r²SCAN on this structure, and so is taken not to change HSE06's.", "The remaining notes are on the crystal's structure and ground state.", "Its volume ends 7% smaller than in the measured structure from which it began. The calculation leaves out thermal and zero-point expansion."]}, "run_times": {"this_property": ["HSE06 single point with band energies (43 atoms, 15 k-points, bands at 7 k-points): 21 s on 16 vCPUs (AMD EPYC).", "r²SCAN single point (43 atoms, 24 k-points): 11 s on 4 vCPUs (AMD EPYC).", "r²SCAN single point (43 atoms, 120 k-points): 19 s on 16 vCPUs (AMD EPYC).", "r²SCAN single point with band energies, 2 runs (43 atoms, 24 k-points): 10 s (bands at 14 k-points) and 19 s (bands at 60 k-points) on 16 vCPUs (AMD EPYC).", "r²SCAN+SOC single point with band energies (43 atoms, 24 k-points, with a search for the band edges over many further k-points): 84 s on 16 vCPUs (AMD EPYC).", "Together these used 42 vCPU-minutes.", "Of these, the runs added for a study of the band edges with spin–orbit coupling (methods run: r²SCAN, r²SCAN+SOC) used 36 vCPU-minutes.", "A calculation may also rest on runs that weren't added for it."]}}